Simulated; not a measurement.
{"formula": "Cs3KH4", "space_group": "Cmmm", "property": "orbital make-up of the electronic states", "method": {"name": "r²SCAN+rVV10, with Löwdin's projections of the states", "program": "our DFT code", "known_error": "In our tests on 61 crystals, our DFT code and VASP agreed within 0.05 eV on a centre and 1 point on a share nine times in ten, but another choice of orbitals often changes a share by 10 to 60% of itself, and typically moves a centre by 0.1 eV, or by 0.3 for an early metal's d and 0.7 for a metal's p."}, "notes": ["Our DFT code projects the states on free atoms' orbitals, made orthogonal by Löwdin's method, and our own script averages over energy, so counts and shares are approximate.", "A shell's centre is the mean energy of the middle 80% of its filled states, over all its element's atoms, and its marks are the means around their 10% and 90% points. Its count includes its share of the bonds, so a formally empty shell has one too.", "Energies are from the valence-band top, and states are counted down to −12 eV, or −17 for Cs 5p and K 3p. A shell may have gaps between its marks, so its centre is a mean and needn't be a level. Weight in a distant band can pull a mark far out, and the centre too.", "The shares of the highest filled and the lowest empty state are means over any states that are degenerate with them. Those within 0.3 eV can differ, since a flatter band nearby can outweigh that state.", "The empty d shell of Cs isn't projected on, so the other atoms' shares take in part of that weight.", "These states are calculated without spin–orbit coupling, which would split Cs 5p.", "The remaining notes are on the crystal's structure and ground state.", "The gap in r²SCAN+rVV10 is typically 20 to 30% too narrow, by our tests."], "caution": "Some of these results are doubtful; see the notes after them.", "values": {"filled_shells": {"Cs 5p": {"electrons_per_atom": 6.0, "centre_eV": -8.45, "lower_mark_eV": -9.0, "upper_mark_eV": -8.1}, "K 3p": {"electrons_per_atom": 6.0, "centre_eV": -13.64, "lower_mark_eV": -13.7, "upper_mark_eV": -13.6}, "H 1s": {"electrons_per_atom": 1.6, "centre_eV": -0.75, "lower_mark_eV": -1.3, "upper_mark_eV": -0.4}}, "shares_within_0.3_eV_of_the_valence_band_top_percent": {"H 1s": 87, "the rest": 13}, "shares_within_0.3_eV_of_the_conduction_band_bottom_percent": {"H 1s": 2, "the rest": 98}, "shares_of_the_highest_filled_state_percent": {"H 1s": 93, "the rest": 7}, "shares_of_the_lowest_empty_state_percent": {"the rest": 100}}, "structure": {"cell": {"a": 8.731, "b": 12.285, "c": 4.314}, "sites": [["Cs", "2a", 0, 0, 0], ["Cs", "4f", 0.25, 0.25, 0.5], ["K", "2b", 0.5, 0, 0], ["H", "4h", 0.268, 0, 0.5], ["H", "4i", 0, 0.2603, 0]], "relaxed_in": "r²SCAN+rVV10", "starting_structure": "a calculated one from the Alexandria database"}, "ground_state": {"method": "r²SCAN+rVV10", "program": "our DFT code", "energy_above_hull_meV_per_atom": 22, "magnetic_order": "none"}, "notes_on_the_results": {"notes": ["The highest energy at which Cs 5p holds most of the states is −7.96 eV, and the next band begins 6.05 eV above that. The highest energy at which K 3p holds most of the states is −13.56 eV, and the next band begins 4.20 eV above that.", "The rest of the states lies in shells that aren't named, such as most elements' outer s, or in no orbital, as between the atoms. At the conduction-band bottom it is so large that the named shells are a poor description. Most metals' empty p shells aren't projected on, so their neighbours' counts and shares take in part of that weight."]}, "run_times": {"this_property": ["Our DFT code, r²SCAN+rVV10 single point with density of states (8 atoms, 96 k-points, 832-point k-mesh for the density of states): 14 s on 16 vCPUs (Intel Xeon)."]}}